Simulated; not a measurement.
{"formula": "GaAlSn", "space_group": "F-43m", "property": "plasma frequency and Fermi velocity", "method": {"name": "r²SCAN", "program": "The DFT code and BoltzTraP2 26.3.1", "known_error": "In our tests on 28 metals, its plasma frequencies missed the measured ones by 13% in the median and were mostly too high, most of all in the magnets Fe and FeSn, at 1.7 and 2.6 times the measured."}, "notes": ["BoltzTraP2 interpolated the bands from 4495 irreducible k-points. The sums over the Fermi surface are at 300 K, without spin–orbit coupling. The plasma frequency is Drude's, unscreened. All electrons are taken to have one mean free path λ, which isn't calculated. Correlations that make electrons heavier are left out.", "The remaining notes are on the crystal's structure and ground state.", "r²SCAN puts grey tin, the reference for Sn, about 0.1 eV per atom too far below white tin, the metal (against the real difference in Mehl et al., arXiv:2010.07168). So a metal's formation energy can be about 0.1 eV too high for each Sn atom, as our fit to measured intermetallics also finds, with a wide scatter. That changes its energy above the hull only where elemental Sn is a competing phase."], "caution": "The crystal's structure or ground state is in some doubt; see the notes after the results.", "values": {"plasma_frequency_eV": 2.33, "rms_fermi_velocity_1e5_m_per_s": 5.89, "resistivity_times_mean_free_path_1e-16_ohm_m2": 64.8}, "structure": {"cell": {"a": 6.522}, "sites": [["Ga", "4a", 0, 0, 0], ["Al", "4c", 0.25, 0.25, 0.25], ["Sn", "4b", 0.5, 0.5, 0.5]], "relaxed_in": "r²SCAN", "starting_structure": "a calculated one from the Alexandria database"}, "ground_state": {"method": "r²SCAN", "program": "dft", "energy_above_hull_meV_per_atom": 139, "magnetic_order": "none"}, "notes_on_the_results": {"notes": ["On their own k-mesh, these sums have 0.14 states per eV and atom at the Fermi level.", "The remaining notes are on the crystal's structure and ground state.", "The ground state's bands, in r²SCAN, touch or overlap only slightly, and that functional can close a real gap."]}, "run_times": {"this_property": ["r²SCAN single point with band energies, 9 runs (3 atoms, 9×9×9 k-mesh): from 5 s (bands at 256 k-points) to 15 s (bands at 320 k-points) on 4 vCPUs, summing to 73 s.", "r²SCAN single point with band energies, 3 runs (3 atoms, 9×9×9 k-mesh): from 8 s (bands at 1,661 k-points) to 12 s (bands at 2,248 k-points) on 16 vCPUs (AMD EPYC), summing to 31 s.", "BoltzTraP2, band interpolation and Boltzmann transport, 5 runs (3 atoms): from 9 s (3 bands, 256 irreducible k-points) to 52 s (4 bands, 1,661 irreducible k-points) on 4 vCPUs (AMD EPYC), summing to 1.7 min.", "BoltzTraP2, band interpolation and Boltzmann transport (3 atoms, 4 bands, 4,495 irreducible k-points): 4.4 min on 32 vCPUs (AMD EPYC).", "Together these used 2.7 vCPU-hours."]}}